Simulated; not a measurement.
{"formula": "C16H16BClFeO3", "space_group": "P-1", "property": "relaxed structure and formation energy", "method": {"name": "r²SCAN+rVV10", "program": "dft", "known_error": "On molecular and organic crystals with hydrogen in our tests, none with a Hubbard U, it put 14 formation energies 0.1 eV per atom below their measured enthalpies, and made volumes 5% too small, on average. Its competing phases and elements may have used any of our builds. Put on one zero, their energies agreed within 0.13 meV per atom in nine of ten, but about one magnetic run in fifty ended in another state."}, "notes": ["The hull is built from a list of measured and predicted phases of these elements, in the same method. Most of those were relaxed by a learned potential and then loosely by DFT, which in a few left the potential's cell as it was.", "In our tests the cohesive energies of 22 transition metals missed by 0.4 eV per atom on average, and a compound carries its elements' errors in proportion.", "The formation energy leaves out zero-point energy, which matters with so much hydrogen.", "The cohesive energy is relative to free atoms, and not to free molecules.", "An organic compound can lie far above the hull and still keep, since its bonds change only over high barriers.", "The groups are judged by their atoms' distances, and leave out bonds to metals.", "A label such as H1 counts that element's sites, in the structure's order.", "Our list of phases has no other structure of this formula, so none was compared.", "In a crystal of molecules, the gap in r²SCAN+rVV10 was typically 35 to 45% narrower than by G₀W₀ in our tests."], "values": {"formation_energy_eV_per_atom": -0.24, "energy_above_hull_meV_per_atom": 223, "cohesive_energy_eV_per_atom": 5.02, "band_gap_eV": 3.81, "gap_is_direct": true, "least_direct_gap_eV": 3.81, "density_g_per_cm3": 1.55, "volume_Å3_per_atom": 10.13, "magnetic_order": "none", "covalent_groups_of_non_metals_per_formula_unit": {"C9H11BClO": 1, "C5H5": 1, "CO": 2}, "dimensions_of_bonding": 0, "is_polar": false, "nearest_neighbours_Å": {"H–C": 1.08, "C–O": 1.15, "B–O": 1.36, "C–C": 1.39, "Fe–C": 1.73, "B–Cl": 1.82}, "neighbours": {"Fe": "7 C (2 at 1.73 and 5 at 2.09 to 2.11 Å, the nearest two 97° apart) and 1 B at 1.96 Å", "H1, H2, H3, H4, H5, H6, H7, H8, H9, H10, H11, H12, H13, H14, H15 and H16": "1 C at 1.08 to 1.09 Å", "B": "1 O at 1.36 Å, 1 Cl at 1.82 Å and 1 Fe at 1.96 Å", "C1 and C13": "1 O at 1.15 Å and 1 Fe at 1.73 Å (O–C–Fe 177 to 178°)", "C2, C4 and C14": "3 H at 1.09 Å and 1 C at 1.50 Å", "C3": "2 C at 1.39 and 1.40 Å and 1 O at 1.39 Å", "C5, C6 and C11": "3 C at 1.39 to 1.50 Å", "C7, C8, C12, C15 and C16": "1 H at 1.08 Å, 2 C at 1.41 to 1.43 Å (C–C–C 108°) and 1 Fe at 2.09 to 2.11 Å", "C9 and C10": "1 H at 1.09 Å and 2 C at 1.39 to 1.40 Å (C–C–C 122°)", "O1": "1 B at 1.36 Å and 1 C at 1.39 Å (B–O–C 124°)", "O2 and O3": "1 C at 1.15 Å", "Cl": "1 B at 1.82 Å"}, "lowest_mixture_of_other_formulas": [{"formula": "CH4", "space_group": "I-43m", "share_of_atoms": 0.464, "formation_energy_eV_per_atom": -0.258, "structure_is_from": "the Materials Project"}, {"formula": "C", "share_of_atoms": 0.328}, {"formula": "FeCl2·2H2O", "space_group": "C2/m", "share_of_atoms": 0.102, "formation_energy_eV_per_atom": -1.12, "structure_is_from": "the Materials Project"}, {"formula": "Fe3B7O13Cl", "space_group": "R3c", "share_of_atoms": 0.085, "formation_energy_eV_per_atom": -2.297, "structure_is_from": "the Materials Project"}, {"formula": "Fe3O4", "space_group": "Fd-3m", "share_of_atoms": 0.01, "formation_energy_eV_per_atom": -1.677, "structure_is_from": "the Materials Project"}, {"formula": "H3BO3", "space_group": "P3_2", "share_of_atoms": 0.01, "formation_energy_eV_per_atom": -1.633, "structure_is_from": "the Materials Project"}], "energy_above_that_mixture_meV_per_atom": 223}, "structure": {"cell": {"a": 7.696, "b": 7.986, "c": 13.234, "alpha": 81.19, "beta": 80.35, "gamma": 75.09}, "sites": [["Fe", "2i", 0.2314, 0.4749, 0.1764], ["H", "2i", 0.0054, 0.8873, 0.9221], ["H", "2i", 0.0053, 0.7743, 0.5499], ["H", "2i", 0.052, 0.7639, 0.2876], ["H", "2i", 0.1961, 0.9547, 0.9452], ["H", "2i", 0.1701, 0.844, 0.4554], ["H", "2i", 0.2158, 0.7375, 0.9226], ["H", "2i", 0.161, 0.4514, 0.397], ["H", "2i", 0.2304, 0.6474, 0.5376], ["H", "2i", 0.3135, 0.1331, 0.8056], ["H", "2i", 0.3066, 0.0553, 0.4933], ["H", "2i", 0.3145, 0.3845, 0.6396], ["H", "2i", 0.322, 0.8081, 0.1348], ["H", "2i", 0.4177, 0.2922, 0.5239], ["H", "2i", 0.4055, 0.4781, 0.8519], ["H", "2i", 0.4678, 0.754, 0.3664], ["H", "2i", 0.5057, 0.7022, 0.6923], ["B", "2i", 0.1096, 0.288, 0.2365], ["C", "2i", 0.0435, 0.5701, 0.1145], ["C", "2i", 0.1514, 0.8741, 0.9003], ["C", "2i", 0.1527, 0.8387, 0.7149], ["C", "2i", 0.1473, 0.7813, 0.5339], ["C", "2i", 0.1963, 0.926, 0.7872], ["C", "2i", 0.1924, 0.8809, 0.6091], ["C", "2i", 0.1811, 0.6719, 0.2728], ["C", "2i", 0.2379, 0.5058, 0.3297], ["C", "2i", 0.2792, 0.0633, 0.7504], ["C", "2i", 0.2753, 0.0198, 0.5757], ["C", "2i", 0.3174, 0.1137, 0.6449], ["C", "2i", 0.3239, 0.6959, 0.1918], ["C", "2i", 0.3433, 0.3354, 0.0853], ["C", "2i", 0.3998, 0.267, 0.608], ["C", "2i", 0.4151, 0.4261, 0.2839], ["C", "2i", 0.4674, 0.5446, 0.1989], ["O", "2i", 0.0723, 0.6999, 0.7518], ["O", "2i", 0.0858, 0.3658, 0.9234], ["O", "2i", 0.4212, 0.238, 0.0279], ["Cl", "2i", 0.2467, 0.0773, 0.2825]], "relaxed_in": "r²SCAN+rVV10", "before_relaxation": {"source": "a measured one from the Crystallography Open Database", "space_group": "P-1", "cell": {"a": 7.832, "b": 8.067, "c": 13.689, "alpha": 81.63, "beta": 81.42, "gamma": 75.96}, "sites": [["Fe", "2i", 0.2392, 0.4681, 0.1777], ["H", "2i", 0.0042, 0.9076, 0.9067], ["H", "2i", 0.0146, 0.7812, 0.5447], ["H", "2i", 0.0912, 0.7396, 0.285], ["H", "2i", 0.1744, 0.9667, 0.9286], ["H", "2i", 0.1874, 0.8096, 0.4719], ["H", "2i", 0.1897, 0.771, 0.912], ["H", "2i", 0.2005, 0.4492, 0.3814], ["H", "2i", 0.2007, 0.6477, 0.5555], ["H", "2i", 0.2941, 0.1314, 0.7905], ["H", "2i", 0.2981, 0.0352, 0.5091], ["H", "2i", 0.3152, 0.3651, 0.629], ["H", "2i", 0.3298, 0.7861, 0.1428], ["H", "2i", 0.4089, 0.2729, 0.5327], ["H", "2i", 0.4215, 0.476, 0.8496], ["H", "2i", 0.4929, 0.7615, 0.3694], ["H", "2i", 0.4995, 0.6854, 0.7046], ["B", "2i", 0.1193, 0.2823, 0.2386], ["C", "2i", 0.0496, 0.5627, 0.1178], ["C", "2i", 0.1332, 0.8911, 0.8919], ["C", "2i", 0.1401, 0.8425, 0.7139], ["C", "2i", 0.1431, 0.769, 0.5397], ["C", "2i", 0.1813, 0.934, 0.7819], ["C", "2i", 0.1842, 0.8747, 0.6122], ["C", "2i", 0.2013, 0.6616, 0.2703], ["C", "2i", 0.2618, 0.499, 0.3238], ["C", "2i", 0.2646, 0.0672, 0.7451], ["C", "2i", 0.2673, 0.0101, 0.5785], ["C", "2i", 0.3066, 0.1098, 0.6433], ["C", "2i", 0.3343, 0.6874, 0.1905], ["C", "2i", 0.3403, 0.3272, 0.0885], ["C", "2i", 0.392, 0.2598, 0.6056], ["C", "2i", 0.4293, 0.4245, 0.2762], ["C", "2i", 0.4722, 0.5416, 0.195], ["O", "2i", 0.0574, 0.7053, 0.7511], ["O", "2i", 0.0771, 0.3746, 0.9183], ["O", "2i", 0.4086, 0.2322, 0.0328], ["Cl", "2i", 0.2506, 0.0776, 0.2879]]}}, "measured": ["Measured at 180 K: a = 7.832 Å, b = 8.067 Å, c = 13.689 Å, α = 81.63°, β = 81.42° and γ = 75.96° (Dalton transactions, 2006; COD 7006615). The relaxed volume is 6.6% smaller. In the measured cell, the relaxed fractional coordinates put every atom but H within 0.21 Å of its measured place, and every H within 0.35 Å. A measured place of H is often rough, above all where it was found with X-rays, which hardly see H and put it too near the atom that it is bonded to."], "notes_on_the_results": {"notes": ["DFT reaches this structure both by itself and after a learned potential has taken the relaxation's first steps. No distortion of lower symmetry was looked for, except any that an order of spins or orbitals brings, so the crystal may be unstable against one.", "Its volume ends 7% smaller than in the measured structure from which it began. The calculation leaves out thermal and zero-point expansion.", "The strongest bonds, judged by their lengths, form separate FeH₁₆BC₁₆O₃Cl groups, and the shortest contact between those is H–H at 2.32 Å. Between atoms other than H it is O–O at 3.00 Å.", "The formation energy is relative to ferromagnetic bcc Fe, H₂ molecules, α-rhombohedral B, graphite, O₂ molecules and Cl₂ molecules.", "No moments survive from a start with parallel spins.", "The band gap is direct, at the zone-boundary point k = (0.5, 0.5, 0). The valence bands are as high at the zone-boundary point k = (0.5, 0.5, 0.5), to within 0.01 eV. Here k is in the reciprocal axes of the conventional cell."]}, "run_times": {"relaxation_and_ground_state": ["The learned potential PET-OMat, first guess at the structure, which DFT may not use (76 atoms): 33 s on 4 vCPUs (Intel Xeon).", "r²SCAN+rVV10 single point, 2 runs (76 atoms, spin-polarised): 17 s (12 k-points) and 30 s (18 k-points) on 16 vCPUs.", "r²SCAN+rVV10 relaxation, 4 runs (76 atoms): from 29 s (60 k-points, 2 steps) to 53 s (12 k-points, 15 steps) on 16 vCPUs, summing to 2.4 min.", "r²SCAN+rVV10 single point with band energies, 2 runs (76 atoms, 18 k-points): 41 s (bands at 31 k-points) and 75 s (bands at 96 k-points) on 16 vCPUs (Intel Xeon).", "Together these used 84 vCPU-minutes."]}}